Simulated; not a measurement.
{"formula": "Ba2GeO2Te2", "space_group": "P2_1/m", "property": "relaxed structure and formation energy", "method": {"name": "r²SCAN+rVV10", "program": "dft"}, "notes": ["A learned potential took the relaxation's first steps, and DFT finished it. No distortion of lower symmetry was looked for, except any that an order of spins or orbitals brings, so the crystal may be unstable against one.", "The values with spin–orbit coupling rest on a further run, with no atom moved. All the others leave it out.", "The hull is built from a list of measured and predicted phases of these elements, in the same method. Most of those were relaxed by a learned potential and then loosely by DFT, which in a few left the potential's cell as it was.", "A label such as Ba1 counts that element's sites, in the structure's order.", "Our list of phases has no other structure of this formula, so none was compared.", "Without spin–orbit coupling, a narrow gap in r²SCAN+rVV10 of a compound of Sb, Te, Hg or Tl can be too wide as well as too narrow.", "With spin–orbit coupling a gap in r²SCAN+rVV10 is usually too narrow, so it needn't be nearer the real one than the gap without."], "structure": {"cell": {"a": 7.107, "b": 6.452, "c": 8.261, "beta": 106.4}, "sites": [["Ba", "2e", 0.1547, 0.25, 0.0544], ["Ba", "2e", 0.1742, 0.25, 0.54], ["Ge", "2e", 0.7784, 0.25, 0.6922], ["O", "4f", 0.0577, 0.5331, 0.2697], ["Te", "2e", 0.6113, 0.25, 0.3763], ["Te", "2e", 0.6178, 0.25, 0.9305]], "relaxed_in": "r²SCAN+rVV10", "before_relaxation": {"source": "a calculated one from the Open Quantum Materials Database", "space_group": "P2_1/m", "cell": {"a": 7.19, "b": 6.501, "c": 8.28, "beta": 106.35}, "sites": [["Ba", "2e", 0.1572, 0.25, 0.0504], ["Ba", "2e", 0.1757, 0.25, 0.5382], ["Ge", "2e", 0.776, 0.25, 0.6917], ["O", "4f", 0.0591, 0.5322, 0.2687], ["Te", "2e", 0.6122, 0.25, 0.3718], ["Te", "2e", 0.6161, 0.25, 0.9332]]}}, "values": {"formation_energy_eV_per_atom": -1.974, "energy_above_hull_meV_per_atom": 82, "cohesive_energy_eV_per_atom": 4.72, "band_gap_eV": 1.19, "gap_is_direct": false, "least_direct_gap_eV": 1.22, "density_g_per_cm3": 5.8, "volume_Å3_per_atom": 25.96, "magnetic_order": "none", "formation_energy_with_spin_orbit_eV_per_atom": -1.97, "band_gap_with_spin_orbit_eV": 1.08, "least_direct_gap_with_spin_orbit_eV": 1.16, "dimensions_of_bonding": 3, "is_polar": false, "nearest_neighbours_Å": {"Ge–O": 1.79, "Ge–Te": 2.54, "Ba–O": 2.77}, "neighbours": {"Ba1": "4 O (2 at 2.77 and 2 at 3.02 Å), 1 Ge at 3.40 Å and 5 Te at 3.57 to 3.71 Å", "Ba2": "4 O (2 at 2.82 and 2 at 2.93 Å), 3 Ge (1 at 3.39 and 2 at 3.82 Å) and 5 Te at 3.55 to 3.84 Å", "Ge": "2 O at 1.79 Å (103° apart) and 2 Te at 2.54 Å [GeO₂Te₂ tetrahedron, angles 103 to 128°]", "O": "1 Ge at 1.79 Å and 4 Ba at 2.77 to 3.02 Å", "Te1": "1 Ge at 2.54 Å and 4 Ba (2 at 3.55, 1 at 3.57 and 1 at 3.72 Å)", "Te2": "1 Ge at 2.54 Å and 5 Ba at 3.59 to 3.82 Å"}, "shortest_distances_of_other_pairs_Å": {"Ba–Ba": 3.86}, "lowest_mixture_of_other_formulas": [{"formula": "Ba3Ge2O4Te3", "space_group": "R3m", "share_of_atoms": 0.857, "formation_energy_eV_per_atom": -2.046, "structure_is_from": "our own calculations"}, {"formula": "BaTe", "space_group": "Fm-3m", "share_of_atoms": 0.143, "formation_energy_eV_per_atom": -2.114, "structure_is_from": "the Materials Project"}], "energy_above_that_mixture_meV_per_atom": 82}, "notes_on_the_results": {"notes": ["Through its 4 O and 5 Te, Ba1 shares faces with 4 Ba and 1 Ge, edges with 4 Ba and 2 Ge, and corners with 10 Ba and 2 Ge. Through its 4 O and 5 Te, Ba2 shares faces with 4 Ba and 1 Ge, edges with 4 Ba and 3 Ge, and corners with 10 Ba. Through its 2 O and 2 Te, Ge shares faces with 2 Ba, edges with 5 Ba, and corners with 2 Ba.", "The formation energy is relative to bcc Ba, diamond Ge, O₂ molecules and trigonal Te.", "No moments survive from a start with parallel spins.", "The band gap is indirect, from Γ to the zone-boundary point k = (0.5, 0, 0). The least direct gap lies at the zone-boundary point k = (0.5, 0, 0). Here k is in the reciprocal axes of the conventional cell."], "on_the_method": {"known_error": "On compounds with a large volume per atom in our tests, it missed measured formation enthalpies by 0.06 eV per atom and volumes by 1.7% on average. Its competing phases and elements may have used any of our builds. Put on one zero, their energies agreed within 0.13 meV per atom in nine of ten, but about one magnetic run in fifty ended in another state."}}, "run_times": {"relaxation_and_ground_state": ["The learned potential PET-MAD, first guess at the structure, which DFT may not use (14 atoms): 17 s on 4 vCPUs (AMD EPYC).", "r²SCAN+rVV10 single point, 2 runs (14 atoms): 11 s (3×3×3 k-mesh) and 23 s (24 k-points, spin-polarised) on 4 vCPUs (AMD EPYC).", "r²SCAN+rVV10 single point (14 atoms, 120 k-points): 11 s on 16 vCPUs (AMD EPYC).", "r²SCAN+rVV10 relaxation (14 atoms, 24 k-points, 6 steps): 10 s on 16 vCPUs (AMD EPYC).", "r²SCAN+rVV10 single point with band energies, 2 runs (14 atoms, 24 k-points): 8 s (bands at 29 k-points) and 14 s (bands at 85 k-points) on 16 vCPUs (AMD EPYC).", "r²SCAN+rVV10 single point with band energies (14 atoms, 24 k-points, bands at 9 k-points): 15 s on 4 vCPUs (AMD EPYC).", "r²SCAN+rVV10+SOC single point with band energies, 2 runs (14 atoms, 3×3×3 k-mesh): 15 s (bands at 13 k-points) and 20 s (with a search for the band edges over many further k-points) on 16 vCPUs (AMD EPYC).", "Together these used 25 vCPU-minutes."]}}